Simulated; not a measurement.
{"formula": "CsPmSnS3", "space_group": "P2_1/m", "property": "relaxed structure and formation energy", "method": {"name": "r²SCAN+rVV10", "program": "our DFT code"}, "notes": ["A learned potential took the relaxation's first steps, and DFT finished it. No distortion of lower symmetry was looked for, except any that an order of spins or orbitals brings, so the crystal may be unstable against one.", "The values with spin–orbit coupling rest on a further run, with no atom moved. All the others leave it out.", "The hull is built from a list of measured and predicted phases of these elements, in the same method. Most of those were relaxed by a learned potential and then loosely by DFT, which in a few left the potential's cell as it was.", "The density takes Pm's mass number as 145.", "A label such as S1 counts that element's sites, in the structure's order.", "Our list of phases has no other structure of this formula, so none was compared.", "Pm is calculated as trivalent, with its 4f electrons held in the core, so their moment and levels are left out. Its PAW file is pslibrary's, regenerated with an added f projector that was set by agreement with VASP.", "Holding 4f in the core leaves false steps in formation energy from one lanthanide to the next. The energy above the hull mostly cancels these steps. A frozen 4f shell overstates the lanthanides' contraction. In our r²SCAN tests against measured cells, insulators' volumes were typically 2% too large with Pr or Nd and 1 to 2% too small with Dy to Tm, against 0.5% too large with Y, La or Lu.", "Promethium has no stable isotope, so this crystal is radioactive.", "The gap in r²SCAN+rVV10 is typically 20 to 30% too narrow, by our tests.", "Its values with spin–orbit coupling are our DFT code's without it, plus the changes that VASP finds in r²SCAN, since our DFT code can't add it with our PAW files that hold 4f electrons in the core."], "values": {"formation_energy_eV_per_atom": -1.578, "energy_above_hull_meV_per_atom": 27, "band_gap_eV": 1.43, "gap_is_direct": false, "least_direct_gap_eV": 1.49, "density_g_per_cm3": 4.19, "volume_Å3_per_atom": 32.54, "magnetic_order_without_4f_moments": "none", "formation_energy_with_spin_orbit_eV_per_atom": -1.574, "band_gap_with_spin_orbit_eV": 1.41, "least_direct_gap_with_spin_orbit_eV": 1.48, "dimensions_of_bonding": 3, "is_polar": false, "nearest_neighbours_Å": {"Sn–S": 2.51, "Pm–S": 2.76, "Cs–S": 3.49}, "neighbours": {"Cs": "7 S (5 at 3.49 to 3.62 and 2 at 4.11 Å), 1 Sn at 3.72 Å and 2 Cs at 4.10 Å", "Pm": "6 S at 2.76 to 2.88 Å [PmS₆ octahedron, angles 85 to 99°]", "Sn": "3 S (1 at 2.51 and 2 at 2.64 Å) and 2 Sn at 3.23 Å [SnS₃, with angles of 98 and 102°]", "S1": "1 Sn at 2.51 Å, 2 Pm at 2.86 Å and 2 Cs at 3.62 Å", "S2": "3 Pm (1 at 2.76 and 2 at 2.80 Å) and 2 Cs at 3.49 Å", "S3": "2 Sn at 2.64 Å, 1 Pm at 2.88 Å and 3 Cs (1 at 3.56 and 2 at 4.11 Å)"}, "shortest_distances_of_other_pairs_Å": {"Pm–Sn": 3.8}, "lowest_mixture_of_other_formulas": [{"formula": "CsPmS2", "space_group": "P6_3/mmc", "share_of_atoms": 0.667, "formation_energy_eV_per_atom": -2.147, "structure_is_by_analogy": true}, {"formula": "SnS", "space_group": "Pnma", "share_of_atoms": 0.333, "formation_energy_eV_per_atom": -0.522, "structure_is_from": "the Materials Project"}], "energy_above_that_mixture_meV_per_atom": 27}, "structure": {"cell": {"a": 8.838, "b": 4.096, "c": 11.434, "beta": 109.34}, "sites": [["Cs", "2e", 0.2315, 0.25, 0.2662], ["Pm", "2e", 0.6402, 0.25, 0.1488], ["Sn", "2e", 0.1455, 0.25, 0.5636], ["S", "2e", 0.1211, 0.25, 0.7764], ["S", "2e", 0.5881, 0.25, 0.8967], ["S", "2e", 0.6567, 0.25, 0.4045]], "relaxed_in": "r²SCAN+rVV10", "before_relaxation": {"source": "a calculated one from the Alexandria database", "space_group": "P2_1/m", "cell": {"a": 8.903, "b": 4.148, "c": 11.768, "beta": 109.2}, "sites": [["Cs", "2e", 0.2278, 0.25, 0.2595], ["Pm", "2e", 0.6393, 0.25, 0.1456], ["Sn", "2e", 0.1506, 0.25, 0.571], ["S", "2e", 0.1237, 0.25, 0.7798], ["S", "2e", 0.5865, 0.25, 0.8994], ["S", "2e", 0.6527, 0.25, 0.3934]]}}, "notes_on_the_results": {"notes": ["Through its 6 S, Pm shares edges with 4 Pm and 2 Sn. Through its 3 S, Sn shares edges with 2 Pm, and corners with 2 Sn (Sn–S–Sn 102°). That count leaves out Cs.", "The formation energy is relative to bcc Cs, double hcp Pm, grey Sn and orthorhombic S₈.", "No moments survive from a start with parallel spins.", "The band gap is indirect, from a point near k = (0.46, 0.09, −0.45) to Γ. The least direct gap lies at Γ. Here k is in the reciprocal axes of the conventional cell.", "In VASP's r²SCAN, the gap with spin–orbit coupling is 1.45 eV, against 1.47 eV without it."], "on_the_method": {"known_error": "On compounds with a large volume per atom in our tests, it missed measured formation enthalpies by 0.06 eV per atom and volumes by 1.7% on average. Its competing phases and elements may have used any of our builds. Put on one zero, their energies agreed within 0.13 meV per atom in nine of ten, but about one magnetic run in fifty ended in another state."}}, "run_times": {"relaxation_and_ground_state": ["The learned potential PET-OMat, first guess at the structure, which DFT may not use (12 atoms): 10 s on 4 vCPUs (AMD EPYC).", "Our DFT code, r²SCAN+rVV10 single point (12 atoms, 30 k-points, spin-polarised): 29 s on 4 vCPUs (Intel Xeon).", "Our DFT code, r²SCAN+rVV10 single point (12 atoms, 120 k-points): 10 s on 16 vCPUs (Intel Xeon).", "Our DFT code, r²SCAN+rVV10 relaxation (12 atoms, 30 k-points, 8 steps): 20 s on 16 vCPUs (Intel Xeon).", "Our DFT code, r²SCAN+rVV10 single point with band energies, 2 runs (12 atoms, 30 k-points): 15 s (bands at 72 k-points) and 18 s (bands at 29 k-points) on 16 vCPUs (Intel Xeon).", "Our DFT code, r²SCAN+rVV10 single point with band energies (12 atoms, 30 k-points, bands at 15 k-points): 18 s on 4 vCPUs (Intel Xeon)."]}}